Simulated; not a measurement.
{"formula": "PbMgNiF6", "space_group": "P-31c", "property": "Bader charges", "method": {"name": "r²SCAN+U (U = 2.4 eV on Ni), with Bader's analysis of the density", "program": "our DFT code", "known_error": "In our tests on over 100 crystals, our DFT code's and VASP's mean charges of an element differed by 0.01 e in the median, and by about 0.3 e at most, in perchlorates, where our DFT code's match a calculation with all the electrons."}, "notes": ["A Bader charge is not an oxidation state: in a salt it's usually smaller, and in an alloy it also counts how the atoms share the space.", "Our own script averages the atoms' charges, and gives any maximum of the density on a bond between two like atoms of a non-metal or metalloid to those atoms.", "The values leave out spin–orbit coupling.", "The remaining notes are on the crystal's structure and ground state.", "In our tests on five chlorides and bromides, the gap in r²SCAN with a U was up to 1.5 eV too narrow. We have tested no fluoride, whose gap may be several eV too narrow.", "With spin–orbit coupling a gap in r²SCAN+U is usually too narrow, so it needn't be nearer the real one than the gap without.", "r²SCAN+U can choose the wrong magnetic order, or give one to a crystal that really has none."], "caution": "The crystal's structure or ground state is in some doubt; see the notes after the results.", "values": {"mean_charges_e": {"Pb": 1.66, "Mg": 1.79, "Ni": 1.48, "F": -0.82}, "mean_basin_volumes_Å3": {"Pb": 22.1, "Mg": 4.5, "Ni": 8.8, "F": 15.1}}, "structure": {"cell": {"a": 5.27, "c": 10.515}, "sites": [["Pb", "2b", 0, 0, 0], ["Mg", "2c", "1/3", "2/3", 0.25], ["Ni", "2d", "2/3", "1/3", 0.25], ["F", "12i", 0.0031, 0.3702, 0.1458]], "relaxed_in": "r²SCAN+U (U = 2.4 eV on Ni)", "starting_structure": "a calculated one from the Alexandria database"}, "ground_state": {"method": "r²SCAN+U", "program": "our DFT code", "energy_above_hull_meV_per_atom": 22, "magnetic_order": "antiferromagnetic", "kind_of_order_is_decided_in_this_method": false}, "notes_on_the_results": {"notes": ["The remaining notes are on the crystal's structure and ground state.", "The magnetic order is undecided, since the lowest states are too close to rank with confidence.", "The gap depends on the order: in r²SCAN+U and on the same k-points, another state, with a net moment of 2.0 μB per formula unit, has a gap that is 0.18 eV narrower."]}, "run_times": {"this_property": ["Our DFT code, r²SCAN+U single point with Bader charges (18 atoms, 196 k-points, spin-polarised): 51 s on 16 vCPUs (Intel Xeon)."]}}